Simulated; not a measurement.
{"material": "amorphous SiO₂/largely crystalline HfO₂ with an oxide layer of 75% Al and 25% Ce", "family": "dipole layers between amorphous silica and largely crystalline hafnia", "design": {"dopant": "Al", "codopant": "Ce", "share": 25}, "added_cations_1e14_per_cm2": {"Al": 5.44, "Ce": 1.81}, "method": "Learned potentials made this structure. NEP89 quenched the two films, and PET-MAD relaxed them, and then, with every mass set to 25 u, melted the middle of the stack at 5000 K, held it at 3200 K for 4.5 ps, cooled it to 1400 K in 9 ps and then to 100 K, and relaxed it. r²SCAN at 500 eV (PAW, Γ point, dipole correction) then relaxed it for up to 12 steps, towards 0.12 eV/Å. Atoms tagged 0 stayed where the potentials put them, and those tagged 2 moved as one body. The undoped stacks' and crystalline oxides' values were calculated beforehand in the DFT code, with the same PAW files. A threshold shift is the vacuum step of a blank, which is the same stack with a layer of HfO₂, less this stack's.", "check_against_measurements": "This method missed its check: for six elements, differences between mean shifts were 0.32 V off, where 0.25 was allowed and predicting no change gives 0.44. That supports a large change's direction, and not its size. The other quantities are unchecked. Measured with Al alone, in other stacks: +40 mV for each 10¹⁴/cm² (Suarez-Segovia et al., IEEE Electron Device Letters), and +0.12 V for 0.56 nm of its oxide (Zheng et al., IEEE Transactions on Electron Devices, 2022). No measured shift was compared for Ce.", "limits": "There is no silicon channel, gate metal or fixed charge, and the layer was put at the interface by hand. The potentials have no explicit long-range electrostatics. PET-MAD's energies favour large dipoles more than r²SCAN's do, so it probably exaggerates differences between layers. The slab's free faces can set its gap. The melt's height is fixed by an assumed volume for each oxide, which the added thickness mostly repeats.", "note": "This is one small glass. Its step scatters from glass to glass by 0.6 to 1.2 V, depending on the layer, so only the mean of many is a prediction. A state's shares are as the DFT code divides it among the atoms, and another division would give other shares.", "zero_of_the_shifts": "The blank only adds HfO₂ to HfO₂, which should shift nothing, yet its vacuum step lies 0.26 ± 0.05 V from that of the stack with no layer, for an unknown cause. So the zero of these shifts is unsure by about that much, and those from the blank were mostly more negative than the measured ones. This layer's mean shift is negative from the blank and positive from the stack with no layer, so the calculation doesn't show which way it moves a threshold.", "threshold_shift_of_all_cells_V": {"mean": -0.021, "standard_error": 0.073, "cells": 122, "mean_from_the_stack_with_no_layer": 0.248}, "r2SCAN": {"vacuum_step_hafnia_less_silica_eV": -1.649, "slab_gap_eV": 1.199, "highest_filled_state_shares": {"Si": 0.01, "O": 0.95, "Hf": 0.04, "Al": 0.0, "Ce": 0.0}, "lowest_empty_state_shares": {"Si": 0.0, "O": 0.03, "Hf": 0.0, "Al": 0.0, "Ce": 0.96}, "threshold_shift_V": 0.022, "largest_force_left_eV_per_angstrom": 0.063, "dopants": {"Al": {"effective_coordination_number": 4.19, "oxygen_bond_angstrom": 1.782, "share_of_its_oxygens_on_Si": 0.65, "share_of_its_oxygens_on_Hf": 0.52}, "Ce": {"effective_coordination_number": 4.92, "oxygen_bond_angstrom": 2.209, "share_of_its_oxygens_on_Si": 0.5, "share_of_its_oxygens_on_Hf": 0.5}}, "Si_O_Si_bridges": 38, "oxygens_on_one_Si": 20, "O_O_bonds": 0}, "structure_from_the_learned_potentials": {"cell_angstrom": [10.5, 10.5, 29.0], "elements": "Si Si O O Si O O Si O Si Si Si O O O O Si Si O O O O Si O O O O O Si O Si O O O O O Si O Si O Si O O O O O O O O O Si O Si Si Si Si O Si O O O O O Si Si O O O O O O Si O O O O O O Hf O O O O O Hf O O Hf O Hf O O Hf O O O Hf Hf O Hf Hf O O Hf O O O O Hf Hf O Hf Hf Hf O O O O Hf O O O O O O O Hf O Hf Hf O O Hf O O O O Hf Hf Hf O Hf O O O Al O O O O O O O Al Ce Ce Al O O Al O Al O Al O", "tags": "100111101110010111010010101001011010100111000111111010001110000100111010112212212112222221111121121222211212222121211112221111112122212121211122111111111111111111111", "positions_angstrom": [[9.065, 6.446, 16.319], [10.06, 7.42, 6.425], [2.42, 7.739, 7.563], [2.736, 6.078, 11.552], [5.726, 1.291, 13.638], [0.765, 3.3, 9.728], [6.692, 3.486, 10.676], [6.4, 3.985, 6.971], [7.41, 0.77, 11.241], [3.577, 4.684, 11.482], [0.026, 3.969, 13.443], [7.18, 6.887, 6.118], [9.618, 8.591, 7.476], [6.294, 7.444, 13.63], [2.889, 2.609, 8.487], [0.455, 9.442, 9.768], [1.301, 2.636, 11.113], [7.87, 3.608, 9.602], [6.654, 5.325, 6.028], [10.177, 5.28, 12.541], [2.307, 5.9, 5.767], [6.117, 7.909, 5.388], [7.226, 6.186, 13.924], [0.992, 3.598, 6.961], [4.234, 4.481, 10.02], [8.722, 7.001, 5.559], [9.382, 7.124, 10.881], [6.251, 1.048, 8.535], [8.091, 9.01, 7.841], [8.505, 6.585, 14.805], [3.432, 8.661, 8.413], [1.756, 1.029, 10.777], [1.205, 0.752, 13.956], [0.709, 1.144, 8.409], [8.455, 2.093, 9.313], [4.889, 4.062, 7.541], [9.077, 5.69, 11.449], [2.571, 5.163, 8.242], [4.986, 8.916, 6.013], [1.406, 8.39, 11.85], [1.453, 0.078, 9.337], [0.226, 2.774, 12.31], [0.806, 8.001, 5.521], [0.138, 6.085, 7.185], [6.625, 2.439, 6.39], [6.504, 2.732, 13.437], [2.153, 7.854, 15.032], [9.025, 1.028, 13.618], [2.601, 3.406, 11.672], [8.946, 4.62, 10.261], [2.806, 7.676, 11.403], [2.778, 10.134, 8.406], [10.214, 0.623, 14.629], [1.266, 2.675, 8.296], [3.678, 4.028, 8.607], [6.469, 0.862, 6.91], [5.285, 1.729, 15.2], [8.108, 0.121, 12.596], [7.628, 5.499, 12.4], [7.447, 4.266, 8.17], [7.717, 10.283, 6.854], [4.834, 8.659, 7.619], [3.55, 8.438, 5.326], [7.515, 0.782, 9.617], [1.484, 5.181, 7.016], [7.299, 7.582, 7.604], [4.786, 4.727, 12.504], [8.005, 9.738, 9.294], [9.423, 3.68, 14.559], [5.354, 0.035, 5.985], [3.425, 8.107, 9.946], [2.321, 7.546, 5.948], [1.534, 9.691, 17.229], [7.903, 4.032, 19.874], [3.673, 4.287, 23.623], [6.118, 7.781, 23.67], [5.094, 3.772, 19.556], [6.438, 6.029, 21.858], [7.555, 0.781, 22.138], [5.606, 7.218, 16.493], [3.717, 6.026, 21.662], [8.25, 7.217, 17.47], [10.316, 0.378, 19.189], [8.972, 9.529, 21.661], [7.555, 4.28, 22.144], [8.926, 7.781, 23.619], [3.672, 0.782, 23.613], [2.306, 7.778, 22.14], [6.113, 0.776, 23.663], [9.838, 2.755, 19.76], [2.944, 0.643, 19.96], [5.288, 1.655, 18.234], [8.682, 9.806, 19.513], [9.104, 4.95, 16.967], [8.919, 0.783, 23.615], [7.43, 9.686, 18.017], [1.759, 5.818, 15.486], [10.22, 6.029, 23.247], [10.381, 7.08, 19.048], [2.306, 4.28, 22.144], [4.971, 9.527, 23.242], [6.437, 2.531, 21.856], [1.192, 9.53, 21.86], [4.728, 5.749, 19.831], [2.37, 7.691, 19.984], [6.117, 4.276, 23.674], [6.476, 5.909, 18.784], [8.965, 2.534, 21.662], [4.968, 6.028, 23.25], [2.303, 0.781, 22.143], [3.716, 2.537, 21.664], [8.717, 6.016, 19.294], [7.558, 7.779, 22.144], [3.387, 2.518, 19.295], [1.187, 6.028, 21.853], [7.439, 2.788, 16.339], [3.714, 6.067, 18.202], [7.849, 7.842, 19.997], [6.662, 3.146, 18.303], [8.924, 4.287, 23.62], [3.719, 9.527, 21.658], [1.186, 2.53, 21.853], [9.14, 2.55, 17.998], [5.111, 7.909, 19.834], [10.388, 4.667, 19.715], [7.787, 0.922, 20.101], [0.866, 1.027, 17.625], [10.288, 1.639, 15.955], [10.218, 9.528, 23.249], [1.446, 5.862, 19.054], [0.868, 7.777, 23.67], [0.862, 0.781, 23.672], [4.968, 2.529, 23.249], [2.679, 4.427, 20.053], [0.866, 4.277, 23.67], [1.506, 5.081, 17.259], [3.675, 7.78, 23.612], [3.574, 9.189, 19.551], [10.217, 2.53, 23.247], [6.406, 8.024, 18.186], [1.272, 2.498, 19.002], [4.376, 0.597, 16.687], [6.442, 9.528, 21.85], [8.965, 6.031, 21.662], [10.118, 9.629, 15.197], [10.236, 8.612, 11.138], [6.728, 0.01, 13.529], [5.426, 4.06, 16.847], [3.961, 9.991, 14.953], [3.794, 8.4, 12.503], [4.573, 9.428, 17.804], [0.08, 7.059, 16.143], [1.386, 4.401, 14.205], [4.766, 5.672, 16.816], [4.482, 7.861, 14.64], [2.744, 10.395, 12.929], [9.152, 3.205, 16.268], [9.089, 9.452, 12.154], [6.444, 4.975, 14.595], [0.856, 8.675, 15.945], [4.442, 1.127, 12.691], [6.193, 3.386, 15.287], [3.735, 5.783, 15.388], [6.366, 4.063, 12.262], [2.859, 1.664, 17.312]]}, "structure_after_r2SCAN": {"cell_angstrom": [10.5, 10.5, 29.0], "elements": "Si Si O O Si O O Si O Si Si Si O O O O Si Si O O O O Si O O O O O Si O Si O O O O O Si O Si O Si O O O O O O O O O Si O Si Si Si Si O Si O O O O O Si Si O O O O O O Si O O O O O O Hf O O O O O Hf O O Hf O Hf O O Hf O O O Hf Hf O Hf Hf O O Hf O O O O Hf Hf O Hf Hf Hf O O O O Hf O O O O O O O Hf O Hf Hf O O Hf O O O O Hf Hf Hf O Hf O O O Al O O O O O O O Al Ce Ce Al O O Al O Al O Al O", "tags": "100111101110010111010010101001011010100111000111111010001110000100111010112212212112222221111121121222211212222121211112221111112122212121211122111111111111111111111", "positions_angstrom": [[9.35, 6.205, 16.253], [10.06, 7.42, 6.425], [2.42, 7.739, 7.563], [2.828, 5.98, 11.563], [5.918, 1.153, 13.553], [0.83, 3.268, 9.761], [6.78, 3.444, 10.678], [6.4, 3.985, 6.971], [7.57, 0.748, 11.228], [3.685, 4.591, 11.479], [0.184, 3.826, 13.375], [7.18, 6.887, 6.118], [9.618, 8.591, 7.476], [6.563, 7.34, 13.614], [2.889, 2.609, 8.487], [0.502, 9.408, 9.75], [1.42, 2.546, 11.091], [7.915, 3.574, 9.564], [6.654, 5.325, 6.028], [10.357, 5.125, 12.45], [2.307, 5.9, 5.767], [6.117, 7.909, 5.388], [7.468, 6.051, 13.872], [0.992, 3.598, 6.961], [4.297, 4.453, 10.0], [8.722, 7.001, 5.559], [9.603, 7.008, 10.824], [6.251, 1.048, 8.535], [8.091, 9.01, 7.841], [8.759, 6.373, 14.756], [3.432, 8.661, 8.413], [1.867, 0.958, 10.738], [1.393, 0.567, 13.786], [0.709, 1.144, 8.409], [8.488, 2.063, 9.234], [4.889, 4.062, 7.541], [9.256, 5.579, 11.372], [2.571, 5.163, 8.242], [4.986, 8.916, 6.013], [1.552, 8.329, 11.826], [1.466, 0.07, 9.318], [0.341, 2.608, 12.284], [0.806, 8.001, 5.521], [0.138, 6.085, 7.185], [6.625, 2.439, 6.39], [6.699, 2.586, 13.36], [2.401, 7.616, 14.908], [9.198, 0.85, 13.6], [2.725, 3.3, 11.657], [9.051, 4.546, 10.171], [2.922, 7.571, 11.374], [2.778, 10.134, 8.406], [10.441, 0.433, 14.532], [1.266, 2.675, 8.296], [3.678, 4.028, 8.607], [6.469, 0.862, 6.91], [5.511, 1.541, 15.118], [8.261, 0.008, 12.536], [7.824, 5.418, 12.332], [7.447, 4.266, 8.17], [7.717, 10.283, 6.854], [4.834, 8.659, 7.619], [3.55, 8.438, 5.326], [7.546, 0.772, 9.592], [1.484, 5.181, 7.016], [7.299, 7.582, 7.604], [4.904, 4.635, 12.489], [7.991, 9.714, 9.293], [9.603, 3.545, 14.503], [5.354, 0.035, 5.985], [3.486, 8.058, 9.923], [2.321, 7.546, 5.948], [1.846, 9.403, 17.12], [8.19, 3.686, 19.79], [3.991, 3.908, 23.507], [6.436, 7.402, 23.555], [5.374, 3.458, 19.469], [6.756, 5.65, 21.743], [7.873, 0.402, 22.023], [5.869, 6.931, 16.386], [4.035, 5.647, 21.547], [8.542, 6.969, 17.396], [10.587, 0.056, 19.014], [9.29, 9.15, 21.546], [7.873, 3.901, 22.029], [9.244, 7.402, 23.504], [3.99, 0.403, 23.498], [2.624, 7.399, 22.025], [6.431, 0.398, 23.548], [10.12, 2.388, 19.642], [3.254, 0.284, 19.84], [5.59, 1.394, 18.112], [8.99, 9.444, 19.394], [9.39, 4.717, 16.921], [9.238, 0.404, 23.499], [7.694, 9.381, 17.93], [1.994, 5.583, 15.397], [10.538, 5.65, 23.132], [10.675, 6.738, 18.949], [2.624, 3.901, 22.029], [5.289, 9.148, 23.126], [6.755, 2.152, 21.741], [1.51, 9.151, 21.745], [5.027, 5.432, 19.718], [2.67, 7.329, 19.873], [6.435, 3.897, 23.558], [6.776, 5.527, 18.636], [9.283, 2.155, 21.547], [5.287, 5.649, 23.134], [2.621, 0.402, 22.027], [4.034, 2.158, 21.548], [9.026, 5.665, 19.191], [7.876, 7.4, 22.028], [3.684, 2.178, 19.205], [1.505, 5.65, 21.738], [7.696, 2.611, 16.238], [3.982, 5.76, 18.108], [8.131, 7.484, 19.883], [6.924, 2.939, 18.199], [9.242, 3.908, 23.504], [4.037, 9.148, 21.542], [1.504, 2.151, 21.737], [9.422, 2.276, 17.875], [5.404, 7.565, 19.709], [10.683, 4.303, 19.601], [8.119, 0.554, 19.997], [1.159, 0.743, 17.485], [10.582, 1.465, 15.829], [10.537, 9.149, 23.134], [1.736, 5.512, 18.967], [1.186, 7.398, 23.554], [1.18, 0.402, 23.556], [5.286, 2.15, 23.134], [2.965, 4.067, 19.938], [1.185, 3.898, 23.555], [1.767, 4.798, 17.139], [3.994, 7.401, 23.497], [3.857, 8.841, 19.424], [10.535, 2.151, 23.132], [6.699, 7.712, 18.076], [1.566, 2.142, 18.904], [4.683, 0.342, 16.599], [6.76, 9.149, 21.735], [9.284, 5.652, 21.546], [10.402, 9.447, 15.134], [10.382, 8.52, 11.108], [6.886, -0.144, 13.456], [5.634, 3.811, 16.718], [4.171, 9.805, 14.817], [3.972, 8.245, 12.448], [4.852, 9.137, 17.676], [0.353, 6.832, 16.058], [1.581, 4.212, 14.097], [4.991, 5.415, 16.697], [4.692, 7.638, 14.564], [2.998, 10.262, 12.833], [9.418, 2.984, 16.187], [9.196, 9.314, 12.096], [6.657, 4.797, 14.444], [1.13, 8.442, 15.834], [4.638, 1.042, 12.589], [6.443, 3.202, 15.193], [3.964, 5.567, 15.28], [6.509, 4.004, 12.282], [3.15, 1.368, 17.2]]}, "run_times": ["melt and quench of 2 cells with the learned potential PET-MAD, 64 runs (165 atoms): 2,062 to 5,563 s each on 4 vCPUs (AMD EPYC, Intel Xeon).", "r²SCAN relaxation, 128 runs (165 atoms): 349 to 7,947 s each on 16 vCPUs (AMD EPYC, Intel Xeon).", "HSE06 single point, 4 runs (165 atoms): 695 to 924 s each on 16 vCPUs (AMD EPYC)."]}